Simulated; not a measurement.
{"conductor": "Ir (fcc)", "boundary": "Σ51 (117)[1-10] symmetric tilt boundary", "disorientation_deg": 22.8, "series": ["The resistance of grain boundaries in Ir (fcc): symmetric tilt about [1-10]", "The resistance of the Σ51 (117)[1-10] symmetric tilt boundary in cubic conductors"], "method": "Landauer transmission at zero bias between two semi-infinite perfect crystals, from plane-wave PAW DFT in our DFT code, in r²SCAN, PBEsol, LAK (the meta-GGA of Lebeda, Aschebrock and Kümmel) and PBEsol+SOC (with spin–orbit coupling), all on one structure. The junction's potential comes from a slab of 90 atoms, with about 15 Å or more of each crystal, k-points that span 38 Å or more, a Gaussian smearing of 0.1 eV and no search for lower electronic states. The program then solved that slab again with Fermi–Dirac occupations at 300 K, on k-points that it chose for an error of 1% in the resistance (301 inequivalent ones in r²SCAN, where the table of runs counts the first run's). Each crystal's potential comes from a bulk run of its own. The plane waves fade out smoothly around 570 eV in r²SCAN, 330 eV in PBEsol, 570 eV in LAK and 330 eV in PBEsol+SOC. The conductance per area, G, is averaged over the electrons' energies at 300 K, with the atoms at rest, and is summed over 329 inequivalent k-points in r²SCAN, which the program refined. With G₁ and G₂ the perfect crystals' ballistic conductances, the specific resistance is 1/G − (1/G₁ + 1/G₂)/2, a formula that takes the arriving electrons' directions to be randomised. 1 fΩ m² is 10⁻¹⁵ Ω m².", "structure_found_by": "The clean boundary is flat, ordered and at 0 K. 1,393 trials on interatomic potentials, ranked by the learned potential PET-MAD, proposed its forms. r²SCAN relaxed the best in a periodic bicrystal, whose boundaries are about 12 Å apart, and this is the lowest that ended soundly, or the simplest that ties with it. It was then set between two perfect crystals at r²SCAN's lattice, which were held at the offset of that bicrystal's grains, and r²SCAN relaxed the 19 Å between them again, in a slab with about 7 Å or more of each.", "tests": "On 15 ordered grain boundaries in 11 conductors, 25 Å of each crystal in the slab changed the resistance by at most 0.5%. Relaxing a region about 10 Å thicker around each of those boundaries changed its resistance by at most 2%. As a second code, SIESTA with TBtrans repeated 200 of our smaller ordered boundaries in PBEsol, on the same structures and by the same formula. Of those, 95 had a guest, and 183 were drawn at random. It gave no result on 2 more. Our DFT code's whole resistance differed from SIESTA's by a median 1.3%, and by at most 20%.", "lab_check": "This method missed its lab check. As a share of what measured polycrystals show for each boundary crossed, which is itself uncertain by up to twofold, the median resistance of clean coincidence boundaries was about 90% in Al, 20% in Cu and 20% in Ni. Against less certain measurements it was about 50% in Au and 80% in Mo. Aluminium's coherent twin resisted 9 times as much as in its one measurement, in each of two programs. Earlier studies by this method missed too, as real boundaries in bulk metals resisted more than the calculated ones.", "results": {"r²SCAN": {"specific_resistance_fOhm_m2": 0.604, "conductance_per_fOhm_m2": 0.9133, "perfect_crystal's_ballistic_conductance_per_fOhm_m2": 2.04, "percent_of_channels_reflected": 55.2, "program's_estimate_of_the_k_sum's_error_in_the_conductance_percent": 0.8}, "PBEsol": {"specific_resistance_fOhm_m2": 0.591, "conductance_per_fOhm_m2": 0.9265, "perfect_crystal's_ballistic_conductance_per_fOhm_m2": 2.05, "percent_of_channels_reflected": 54.8, "program's_estimate_of_the_k_sum's_error_in_the_conductance_percent": 0.7}, "LAK": {"specific_resistance_fOhm_m2": 0.635, "conductance_per_fOhm_m2": 0.8802, "perfect_crystal's_ballistic_conductance_per_fOhm_m2": 2.0, "percent_of_channels_reflected": 55.9, "program's_estimate_of_the_k_sum's_error_in_the_conductance_percent": 0.8}, "PBEsol+SOC": {"specific_resistance_fOhm_m2": 0.638, "conductance_per_fOhm_m2": 0.8671, "perfect_crystal's_ballistic_conductance_per_fOhm_m2": 1.94, "percent_of_channels_reflected": 55.3, "program's_estimate_of_the_k_sum's_error_in_the_conductance_percent": 0.8}}, "range_across_methods_as_percent_of_their_mean": 7.5, "resistivity_that_one_such_boundary_across_a_line_every_10_nm_would_add_uOhm_cm": {"r²SCAN": 6.04, "PBEsol": 5.91, "LAK": 6.35, "PBEsol+SOC": 6.38}, "copper_calculated_likewise": {"boundary": "Σ51 (117)[1-10] symmetric tilt boundary", "specific_resistance_fOhm_m2": {"r²SCAN": 0.123, "PBEsol": 0.124, "LAK": 0.127}, "this_boundary's_over_that": {"r²SCAN": 4.9, "PBEsol": 4.8, "LAK": 5.0}}, "the_boundary": {"about": "In r²SCAN, for the clean boundary in the periodic bicrystal. A bond joins atoms within 3.28 Å. An atom is disturbed if its neighbours lie, as a root mean square, over a tenth of the shortest bond from their places in either grain.", "lattice_constants_A": [3.845, 3.845, 3.845], "energy_J_m2": 1.728, "excess_volume_A3_per_A2": 0.33, "repeat's_area_A2": 26.4, "the_boundary's_plane_is": "no mirror or glide plane", "disturbed_atoms_per_nm2": 41.7, "net_bonds_missing_per_nm2": 18.9, "shortest_distances_A": {"bicrystal": {"Ir–Ir": 2.55}, "bulk": {"Ir–Ir": 2.72}}}, "its_electrons": {"method": "r²SCAN", "percent_reflected_at_0.15_eV_below_the_Fermi_level_at_it_and_0.15_eV_above": [56, 55, 54], "least_and_most_Bader_charge_e": {"between_the_crystals": {"Ir": [-0.05, 0.05]}, "in_the_lower_crystal": {"Ir": 0.0}}}, "structure": {"repeat_in_the_plane_A": [[2.7188, 0.0, 0.0], [1.3594, 9.7081, 0.0]], "lower_crystal": {"fills_the_heights_below_A": 2.664, "vectors_A": [[-2.7188, 0.0, 0.0], [1.3594, -9.7081, 0.0], [0.0, 2.665, 0.5384]], "atoms_A": [["Ir", 2.039, 3.078, 6.163]]}, "atoms_between_A": [["Ir", 2.039, 6.506, 2.935], ["Ir", 2.039, 9.175, 3.486], ["Ir", 0.68, 2.137, 4.0], ["Ir", 0.68, 4.796, 4.545], ["Ir", 3.399, 7.459, 5.086], ["Ir", 2.039, 0.445, 5.634], ["Ir", 2.039, 3.089, 6.165], ["Ir", 2.039, 5.736, 6.71], ["Ir", 2.039, 8.428, 7.216], ["Ir", 0.68, 1.4, 7.818], ["Ir", 0.68, 4.001, 8.335], ["Ir", 3.399, 6.721, 8.831], ["Ir", 3.399, 9.389, 9.321], ["Ir", 2.039, 2.313, 10.078], ["Ir", 2.039, 5.004, 10.366], ["Ir", 2.039, 7.731, 10.978], ["Ir", 2.039, 0.186, 11.829], ["Ir", 2.039, 3.59, 12.485], ["Ir", 3.399, 6.003, 12.482], ["Ir", 0.68, 1.598, 13.537], ["Ir", 2.039, 8.515, 13.834], ["Ir", 2.039, 5.852, 14.675], ["Ir", 2.039, 3.262, 15.174], ["Ir", 2.039, 0.505, 15.605], ["Ir", 3.399, 7.601, 16.131], ["Ir", 3.399, 4.916, 16.77], ["Ir", 0.68, 2.223, 17.246], ["Ir", 2.039, 9.287, 17.769], ["Ir", 2.039, 6.653, 18.333], ["Ir", 2.039, 3.953, 18.894], ["Ir", 2.039, 1.298, 19.402], ["Ir", 3.399, 8.355, 19.951], ["Ir", 3.399, 5.681, 20.477], ["Ir", 0.68, 3.006, 21.03]], "upper_crystal": {"fills_the_heights_above_A": 21.294, "vectors_A": [[2.7188, 0.0, 0.0], [-1.3594, 9.7081, 0.0], [0.0, -2.665, 0.5384]], "atoms_A": [["Ir", 2.039, 6.63, 18.333]]}}, "run_times": ["r²SCAN relaxation between two leads, in our DFT code (60 atoms): 14 s on one H200.", "r²SCAN transmission in our DFT code (90 atoms): 310 s on one H200.", "PBEsol transmission in our DFT code (90 atoms): 175 s on one H200.", "LAK transmission in our DFT code (90 atoms): 325 s on one H200.", "PBEsol+SOC transmission in our DFT code (90 atoms): 3,021 s on one H200."]}